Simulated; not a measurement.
{"formula": "CsInTe2", "space_group": "C2/c", "property": "formation and cohesive energy", "units": {"formation energy": "eV per atom", "cohesive energy": "eV per atom"}, "notes": ["The measured volume is a single paper's, mostly at room temperature, and other papers' can differ from it by 1 or 2%.", "These energies are for 0 K, without zero-point motion, and without spin–orbit coupling unless their method names it.", "The starting structure is a measured one from the Crystallography Open Database, with 32 atoms in the primitive cell.", "A method without structure_from relaxed the crystal itself. Its time sums all of its runs on this crystal, with any search of magnetic orders. A method with structure_from starts from that ground state, whose runs its time leaves out, and so does one with relaxed_again_from, which then relaxes the crystal by its own method. Runs on elements and free atoms, which many crystals share, are mostly left out too. Machines differ, so like runs' times can differ severalfold. K-points are counted before symmetry."], "caution": "Some of these results are doubtful; see the notes after them.", "calculated": {"the local density approximation": [{"method": "LDA", "program": "our DFT code", "notes": ["Its PAW files were made for PBE, and in tests two programs' LDA formation energies typically differed by 0.01 eV per atom, and by 0.02 in oxides."], "caution": "Some of these results are doubtful; see the notes after them.", "values": {"formation energy": -0.718}, "volume_above_measured_percent": -5.9, "vCPU_hours": 0.89, "longest_run": "Our DFT code, LDA relaxation (32 atoms, 30 k-points, 6 steps): 60 s on 16 vCPUs (Intel Xeon)"}], "GGAs": [{"method": "AM05", "program": "VASP 6.6.1", "values": {"formation energy": -0.72}, "volume_above_measured_percent": 3.7}, {"method": "BLYP", "program": "our DFT code", "values": {"formation energy": -0.832}, "volume_above_measured_percent": 17.2, "vCPU_hours": 0.99, "longest_run": "Our DFT code, BLYP relaxation (32 atoms, 9 k-points, 11 steps): 58 s on 16 vCPUs (Intel Xeon)"}, {"method": "PBE", "program": "VASP 6.6.1", "values": {"formation energy": -0.752}, "volume_above_measured_percent": 7.5}, {"method": "PBE", "program": "our DFT code", "values": {"formation energy": -0.753}, "volume_above_measured_percent": 7.6, "vCPU_hours": 1.0, "longest_run": "Our DFT code, PBE single point with band energies (32 atoms, 9 k-points, bands at 46 k-points): 77 s on 16 vCPUs (Intel Xeon)"}, {"method": "PBEsol", "program": "our DFT code", "values": {"formation energy": -0.708}, "volume_above_measured_percent": -0.6, "vCPU_hours": 1.3, "longest_run": "Our DFT code, PBEsol relaxation (32 atoms, 9 k-points, 8 steps): 86 s on 16 vCPUs (Intel Xeon)"}, {"method": "PBEsol", "program": "VASP 6.6.1", "values": {"formation energy": -0.707}, "volume_above_measured_percent": -0.8}, {"method": "revPBE", "program": "our DFT code", "values": {"formation energy": -0.778}, "volume_above_measured_percent": 14.3, "vCPU_hours": 1.2, "longest_run": "Our DFT code, revPBE relaxation (32 atoms, 9 k-points, 10 steps): 2.0 min on 16 vCPUs (Intel Xeon)"}, {"method": "RPBE", "program": "our DFT code", "values": {"formation energy": -0.775}, "volume_above_measured_percent": 16.3, "vCPU_hours": 1.1, "longest_run": "Our DFT code, RPBE single point (32 atoms, 9 k-points, spin-polarised): 65 s on 16 vCPUs (Intel Xeon)"}], "GGAs with dispersion forces": [{"method": "BEEF-vdW", "program": "VASP 6.6.1", "values": {"formation energy": -0.775}, "volume_above_measured_percent": 10.2}, {"method": "optB86b-vdW", "program": "VASP 6.6.1", "values": {"formation energy": -0.739}, "volume_above_measured_percent": 1.0}, {"method": "optB88-vdW", "program": "VASP 6.6.1", "values": {"formation energy": -0.772}, "volume_above_measured_percent": 2.7}, {"method": "PBE+D3", "program": "our DFT code", "caution": "Some of these results are doubtful; see the notes after them.", "values": {"formation energy": -0.697}, "volume_above_measured_percent": 0.1, "vCPU_hours": 1.3, "longest_run": "Our DFT code, PBE+D3 relaxation (32 atoms, 9 k-points, 20 steps): 2.7 min on 16 vCPUs (Intel Xeon)"}, {"method": "rev-vdW-DF2", "program": "VASP 6.6.1", "values": {"formation energy": -0.728}, "volume_above_measured_percent": 1.7}, {"method": "revPBE+D3", "program": "our DFT code", "caution": "Some of these results are doubtful; see the notes after them.", "values": {"formation energy": -0.654}, "volume_above_measured_percent": -0.9, "vCPU_hours": 1.4, "longest_run": "Our DFT code, revPBE+D3 relaxation (32 atoms, 9 k-points, 13 steps): 1.7 min on 16 vCPUs (Intel Xeon)"}, {"method": "rVV10", "program": "VASP 6.6.1", "caution": "Some of these results are doubtful; see the notes after them.", "values": {"formation energy": -0.727}, "volume_above_measured_percent": 2.8}, {"method": "vdW-DF-cx", "program": "VASP 6.6.1", "values": {"formation energy": -0.718}, "volume_above_measured_percent": 0.0}, {"method": "vdW-DF2", "program": "VASP 6.6.1", "values": {"formation energy": -0.793}, "volume_above_measured_percent": 13.1}, {"method": "vdW-DF3-opt2", "program": "VASP 6.6.1", "values": {"formation energy": -0.722}, "volume_above_measured_percent": 0.5}], "meta-GGAs": [{"method": "LAK", "program": "VASP 6.6.1", "values": {"formation energy": -0.939}, "volume_above_measured_percent": 8.3}, {"method": "MS2", "program": "VASP 6.6.1", "values": {"formation energy": -0.788}, "volume_above_measured_percent": 3.4}, {"method": "revTPSS", "program": "VASP 6.6.1", "notes": ["In our tests this functional took one or more elements, which it isn't run on, to energies that seem too low by over 0.1 eV per atom. A compound could do the same."], "values": {"formation energy": -0.764}, "volume_above_measured_percent": 4.0}, {"method": "r²SCAN", "program": "our DFT code", "values": {"formation energy": -0.94, "cohesive energy": 2.85}, "volume_above_measured_percent": 4.5, "vCPU_hours": 1.0, "longest_run": "Our DFT code, r²SCAN relaxation (32 atoms, 30 k-points, 2 steps): 72 s on 16 vCPUs (Intel Xeon)"}, {"method": "r²SCAN", "program": "VASP 6.6.1", "values": {"formation energy": -0.94, "cohesive energy": 2.84}, "volume_above_measured_percent": 4.4}, {"method": "r²SCAN+D3", "program": "our DFT code", "values": {"formation energy": -0.921}, "volume_above_measured_percent": 1.7, "vCPU_hours": 1.1, "longest_run": "Our DFT code, r²SCAN+D3 single point (32 atoms, 9 k-points, spin-polarised): 59 s on 16 vCPUs (Intel Xeon)"}, {"method": "r²SCAN+D4", "program": "our DFT code", "values": {"formation energy": -0.916}, "volume_above_measured_percent": 2.7, "vCPU_hours": 1.3, "longest_run": "Our DFT code, r²SCAN+D4 single point with band energies (32 atoms, 9 k-points, bands at 46 k-points): 1.8 min on 16 vCPUs (Intel Xeon)"}, {"method": "r²SCAN+rVV10", "program": "our DFT code", "values": {"formation energy": -0.917, "cohesive energy": 3.02}, "volume_above_measured_percent": 0.8, "vCPU_hours": 0.67, "longest_run": "Our DFT code, r²SCAN+rVV10 single point with band energies (32 atoms, 9 k-points, bands at 46 k-points): 33 s on 16 vCPUs (AMD EPYC)"}, {"method": "SCAN", "program": "VASP 6.6.1", "values": {"formation energy": -0.867}, "volume_above_measured_percent": 3.2}, {"method": "r²SCAN+rVV10, corrected for spin–orbit coupling", "program": "our DFT code", "structure_from": "r²SCAN+rVV10", "spin_orbit_shift_from": {"formation energy": "r²SCAN+rVV10+SOC in our DFT code"}, "values": {"formation energy": -0.913}, "vCPU_hours": 0.28, "longest_run": "Our DFT code, r²SCAN+rVV10+SOC single point with band energies (32 atoms, 9 k-points, bands at 12 k-points): 62 s on 16 vCPUs (AMD EPYC)"}, {"method": "r²SCAN, corrected for spin–orbit coupling", "program": "our DFT code", "structure_from": "r²SCAN", "spin_orbit_shift_from": {"formation energy": "r²SCAN+SOC in our DFT code"}, "values": {"formation energy": -0.936}, "vCPU_hours": 0.24, "longest_run": "Our DFT code, r²SCAN+SOC single point with band energies (32 atoms, 9 k-points, bands at 11 k-points): 55 s on 16 vCPUs (AMD EPYC)"}], "hybrid functionals": [{"method": "B3LYP", "program": "our DFT code", "values": {"formation energy": -0.948}, "volume_above_measured_percent": 12.2, "vCPU_hours": 3.5, "longest_run": "Our DFT code, B3LYP relaxation (32 atoms, 9 k-points, 8 steps): 3.6 min on 32 vCPUs (AMD EPYC)"}, {"method": "HSE06", "program": "our DFT code", "values": {"formation energy": -0.887}, "volume_above_measured_percent": 5.0, "vCPU_hours": 3.2, "longest_run": "Our DFT code, HSE06 relaxation (32 atoms, 9 k-points, 7 steps): 2.6 min on 32 vCPUs (AMD EPYC)"}, {"method": "HSE06", "program": "VASP 6.6.1", "values": {"formation energy": -0.91}, "volume_above_measured_percent": 5.1}, {"method": "HSE06+D3", "program": "our DFT code", "caution": "Some of these results are doubtful; see the notes after them.", "values": {"formation energy": -0.847}, "volume_above_measured_percent": -4.7, "vCPU_hours": 3.1, "longest_run": "Our DFT code, HSE06+D3 relaxation (32 atoms, 9 k-points, 9 steps): 3.3 min on 32 vCPUs (AMD EPYC)"}, {"method": "HSEsol", "program": "our DFT code", "values": {"formation energy": -0.867}, "volume_above_measured_percent": -0.4, "vCPU_hours": 21, "longest_run": "Our DFT code, HSEsol relaxation (32 atoms, 9 k-points, 5 steps): 32 min on 32 vCPUs (AMD EPYC)"}, {"method": "PBE0", "program": "our DFT code", "values": {"formation energy": -0.912}, "volume_above_measured_percent": 4.6, "vCPU_hours": 5.0, "longest_run": "Our DFT code, PBE0 relaxation (32 atoms, 9 k-points, 7 steps): 6.1 min on 32 vCPUs (AMD EPYC)"}, {"method": "r²SCAN0", "program": "our DFT code", "values": {"formation energy": -1.029}, "volume_above_measured_percent": 3.0, "vCPU_hours": 3.7, "longest_run": "Our DFT code, r²SCAN0 relaxation (32 atoms, 9 k-points, 5 steps): 3.5 min on 32 vCPUs (AMD EPYC)"}, {"method": "r²SCANh", "program": "our DFT code", "values": {"formation energy": -0.978}, "volume_above_measured_percent": 3.9, "vCPU_hours": 4.5, "longest_run": "Our DFT code, r²SCANh relaxation (32 atoms, 9 k-points, 5 steps): 5.3 min on 32 vCPUs (Intel Xeon)"}, {"method": "HSE06, corrected for spin–orbit coupling", "program": "our DFT code", "structure_from": "HSE06", "spin_orbit_shift_from": {"formation energy": "r²SCAN+SOC in our DFT code"}, "values": {"formation energy": -0.883}, "vCPU_hours": 1.0, "longest_run": "Our DFT code, HSE06+SOC single point (32 atoms, 4 k-points): 90 s on 32 vCPUs (AMD EPYC)"}]}, "without_a_value": [{"methods": ["r²SCAN in ABINIT"], "why": "It gave no result. Our own script stopped ABINIT's run of band energies, because its log had been silent for 30 minutes. But ABINIT logs only the first k-point of such a run, so it was probably still working. That is listed as an error, though the stop was ours."}, {"methods": ["r²SCAN-L in VASP"], "why": "Our set-up doesn't run it."}, {"methods": ["OFR2 in VASP"], "why": "Our set-up doesn't run it."}], "notes_on_the_results": {"notes_on_several_methods": [{"methods": ["LDA", "PBE+D3", "revPBE+D3", "rVV10", "HSE06+D3"], "note": "Its relaxation moved far from the starting structure, so its bonding may differ from the real crystal's."}, {"methods": ["PBE+D3", "revPBE+D3", "rVV10", "r²SCAN+D3", "r²SCAN+D4", "HSE06+D3"], "note": "Its formation energy is from bcc Cs (space group Im-3m), fcc In (space group Fm-3m, not its usual form) and trigonal Te (space group P3_121)."}]}}